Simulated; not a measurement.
{"formula": "AgScI4", "space_group": "P2/m", "property": "refractive index and optical absorption", "method": {"name": "r²SCAN+rVV10 by independent particles, moved to HSE06's gap, without excitons, local fields, phonons or spin–orbit coupling", "program": "dft", "known_error": "In our tests on 54 crystals with direct gaps over 1.2 eV, it missed the refractive index measured below the gap by 3% on average, while Abbe numbers were about a quarter too high, and absorption near the edge was often only half the measured."}, "notes": ["Local fields would lower the index and the absorption most for light polarised perpendicular to its layers. In our tests on four layered semiconductors, that index less the one within the layers was 0.2 to 0.6 too high, so a large birefringence may be half the real one, and a small one many times too small or of the wrong sign. If p, d or f levels of I form a band edge, spin–orbit coupling mixes them, which can brighten a weak or forbidden transition, though not one that parity forbids, and can shrink the spread between polarisations.", "The onsets share the error of HSE06's gap. In our tests on 80 compounds of Cu or Ag, HSE06 missed the measured gap by 0.35 eV on average, and was usually too narrow.", "Coordinates of k are in the reciprocal axes of the conventional cell.", "The remaining notes are on the crystal's structure and ground state.", "r²SCAN+rVV10 puts Cu's and Ag's filled d levels too high, so such a compound's gap is typically 1 to 2 eV too narrow, and can close."], "caution": "Some of these results are doubtful; see the notes after them.", "values": {"refractive_index_at_long_wavelengths": 2.3, "electronic_permittivity": 5.28, "refractive_index_at_589_nm": 2.5, "refractive_index_at_589_nm_by_polarisation": {"at 14° from a": 2.4, "along b": 2.49, "at 13° from c": 2.61}, "birefringence_at_long_wavelengths": 0.107, "birefringence_at_589_nm": 0.203, "abbe_number": null, "onset_of_direct_absorption_at_1_per_μm_eV": 2.61, "onset_above_band_gap_eV": 0.75, "onset_of_direct_absorption_at_10_per_μm_eV": 2.76, "direct_absorption_at_589_nm_per_μm": 0.53, "efficiency_of_an_ideal_solar_cell_0.5_μm_thick_by_direct_absorption_percent": 12.4}, "structure": {"cell": {"a": 6.804, "b": 4.17, "c": 7.388, "beta": 90.92}, "sites": [["Ag", "1a", 0, 0, 0], ["Sc", "1f", 0, 0.5, 0.5], ["I", "2m", 0.253, 0, 0.6533], ["I", "2n", 0.242, 0.5, 0.1849]], "relaxed_in": "r²SCAN+rVV10", "starting_structure": "a calculated one from the Alexandria database"}, "ground_state": {"method": "r²SCAN+rVV10", "program": "dft", "energy_above_hull_meV_per_atom": 30, "magnetic_order": "none"}, "notes_on_the_results": {"notes": ["Every transition is moved up by 0.75 eV, which makes the least direct gap 1.87 eV, as in HSE06. That is also its band gap, to within 0.02 eV.", "The transition across r²SCAN+rVV10's least direct gap, at the zone-boundary point k = (0, 0, 0.5), is weak: its Kane energy 2|p|²/m is 0.02 eV, as a mean over polarisations. The first transition at that point whose mean Kane energy is 1 eV or more lies 1.90 eV higher.", "Direct absorption that is under 1 per μm, but can still matter in a thick piece, begins at the least direct gap of 1.87 eV.", "Some polarisation reaches 1 per μm at 2.00 eV, but from 2.19 to 2.46 eV none does, and only at 2.73 eV do they all. The first polarisation lies along b and the last along b, 0° apart. In between, the strongest absorption falls back to 0.36 per μm, at 2.27 eV.", "Up to 9 eV, the mean ε₂, smoothed by 0.1 eV, has peaks of 3.9 at 2.9 eV, 3.9 at 4.0 eV, 5.2 at 5.7 eV and 7.1 at 6.7 eV.", "Light of 589 nm lies above the direct gap, so the index there is the real part of a complex one, which we haven't tested and which can change fast with the wavelength. The mean index rises by 0.2846 from 656 to 486 nm, for an Abbe number of 5.3, which doesn't count, since the crystal absorbs at or near those wavelengths.", "Sunlight (AM1.5G) offers 17.9 mA/cm² above the band gap of 1.86 eV, of which a film 500 nm thick on a mirror, with no reflection at its front, absorbs 8.7. With only the radiative loss of a perfect absorber with that gap, a film's efficiency would be 12.4%.", "Spin–orbit coupling, which is left out, narrows the least direct gap by 0.09 eV, and may move the onsets by as much.", "A weaker band lies below the main absorption, and the onset at 1 per μm may be either's."]}, "run_times": {"this_property": ["HSE06 single point with band energies (6 atoms, 80 k-points, bands at 5 k-points): 31 s on 16 vCPUs (Intel Xeon).", "r²SCAN+rVV10 single point with independent-particle optics (6 atoms, 80 k-points, 20-point k-mesh for the optics, 91 bands, k·p interpolation between the k-points): 59 s on 4 vCPUs (Intel Xeon).", "r²SCAN+rVV10 single point with independent-particle optics (6 atoms, 80 k-points, 1 k-point for the optics, 16 empty bands): 29 s on 4 vCPUs (Intel Xeon).", "Together these used 14 vCPU-minutes."]}}